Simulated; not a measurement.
{"formula": "CaIrSiO6", "space_group": "P-31c", "property": "dielectric response", "method": {"name": "r²SCAN finite displacements for the vibrations and the Born charges, by forces and Berry phases, and HSE06 perturbation theory for the electronic permittivity, at 0 K, in its magnetic order and averaged over that order's domains", "program": "dft", "known_error": "In our tests of this method on magnetic insulators in which HSE06 gave a value, most of them with a U, the electronic permittivity was typically 5% from the measured one (12 crystals, whose mean errors reached 10%), and the static one typically 7% (15, many measured at room temperature, whose mean errors reached 21%), but no tested crystal had a moment on a 4d or 5d metal."}, "notes": ["Perturbation theory here doesn't take r²SCAN with spin, so the electronic permittivity is HSE06's, on the same structure.", "The indices and the reflectance, at normal incidence, hold well below the gap and above the vibrations, and the polarisability is by Clausius and Mossotti's relation. A single permittivity is a mean over directions, and the single index and the reflectance follow from the mean electronic permittivity. The principal indices are listed lowest first, and the birefringence is their spread.", "Tensors have x along a and y in the plane of a and b, and a Born tensor is that of the atom at its site's listed position, with a row for each direction of the field.", "The listed frequencies are harmonic, at Γ and transverse, with each degenerate set given once. Stability away from Γ wasn't calculated.", "The values leave out spin–orbit coupling.", "The remaining notes are on the crystal's structure and ground state.", "The magnetic orders were compared without spin–orbit coupling, which is strong on Ir, and can change which is lowest.", "r²SCAN can choose the wrong magnetic order, or give one to a crystal that really has none."], "caution": "Some of these results are doubtful; see the notes after them.", "structure": {"cell": {"a": 4.924, "c": 10.038}, "sites": [["Ca", "2b", 0, 0, 0], ["Ir", "2c", "1/3", "2/3", 0.25], ["Si", "2d", "2/3", "1/3", 0.25], ["O", "12i", 0.0218, 0.3805, 0.65]], "relaxed_in": "r²SCAN", "starting_structure": "a calculated one from the Alexandria database"}, "values": {"static_permittivity": 13.7, "electronic_permittivity": 5.33, "ionic_permittivity": 8.35, "refractive_index": 2.31, "principal_refractive_indices": [1.898, 2.487, 2.487], "birefringence": 0.59, "reflectance_below_the_gap": 0.156, "electronic_polarisability_Å3_per_formula_unit": 14.9, "static_permittivity_tensor": [[16.4, 0, 0], [0, 16.4, 0], [0, 0, 8.26]], "electronic_permittivity_tensor": [[6.19, 0, 0], [0, 6.19, 0], [0, 0, 3.6]], "born_charges_e": [{"site": "Ca", "mean": 2.72, "tensor": [[2.26, 0.62, 0], [-0.62, 2.26, 0], [0, 0, 3.65]]}, {"site": "Ir", "mean": 4.72, "tensor": [[5.43, 0, 0], [0, 5.43, 0], [0, 0, 3.31]]}, {"site": "Si", "mean": 4.29, "tensor": [[6.09, 0, 0], [0, 6.09, 0], [0, 0, 0.68]]}, {"site": "O", "mean": -1.96, "tensor": [[-2.92, -0.55, 0.66], [-0.93, -1.67, 0.19], [0.63, -0.22, -1.27]]}], "infrared_active_frequencies_cm-1": [177, 192, 196, 223, 262, 326, 345, 434, 509, 542, 589, 626, 699, 713], "permittivity_that_each_adds": [0.28, 1.26, 0.42, 0.65, 0.03, 0.25, 1.68, 0.42, 0.18, 2.92, 0.04, 0.04, 0.2, 0.0], "other_optical_frequencies_cm-1": [71, 100, 220, 279, 291, 331, 355, 357, 371, 437, 510, 548, 591, 629, 687, 690, 718, 752, 754, 760], "highest_polar_longitudinal_frequency_cm-1": 765}, "ground_state": {"method": "r²SCAN", "program": "dft", "energy_above_hull_meV_per_atom": 73, "magnetic_order": "antiferromagnetic", "kind_of_order_is_decided_in_this_method": false}, "notes_on_the_results": {"notes": ["Of the 8.35 that the ions add to the mean permittivity, 2.92 comes from the vibration at 542 cm⁻¹ (kinetic energy 81% O and 14% Si), 1.68 from that at 345 cm⁻¹ (82% O and 17% Ir) and 1.26 from that at 192 cm⁻¹ (87% Ca). The lowest vibration that adds 0.1 or more is at 177 cm⁻¹ (97% Ca), and adds 0.28. The polar vibrations' mean frequency, weighted by what each adds and taken over inverse squares, is 293 cm⁻¹.", "The lowest optical vibration's kinetic energy is 63% Ir and 29% O, and the highest one's 77% O and 15% Si.", "Where the gap without exact exchange is narrow or closed, as it is here, HSE06's electronic permittivity can be far off.", "Whether it has a gap depends on its magnetic state, since it is a metal in at least one other that was tried.", "The structure's symmetry forbids piezoelectricity.", "For comparison, the crystal was relaxed again and calculated wholly in PBEsol, with a U of 2.5 eV on Ir. Its volume there is 0.3% smaller. Its gap on the k-mesh is then 0.34 eV. That gives a mean electronic permittivity of 9.41 and a static one of 17.4, with the lowest vibration at 70 cm⁻¹. That relaxation, and any run in PBEsol with phonons or Berry phases, count in this record's times, but not in its values.", "The remaining notes are on the crystal's structure and ground state.", "The magnetic order is undecided, since the states that were compared may fill their orbitals differently.", "Without a U, the gap in r²SCAN of a compound with moments on an open d shell can be several times too narrow."]}, "run_times": {"this_property": ["r²SCAN finite-difference Γ-point phonons with their ground state (36 atoms, 96 k-points, spin-polarised): 26 min on 16 vCPUs (Intel Xeon).", "r²SCAN single point with Berry-phase polarisation, 28 runs (36 atoms, 160 k-points, spin-polarised): 92 s to 3.6 min each on 16 vCPUs (Intel Xeon), summing to 67 min.", "HSE06 single point (36 atoms, 24 k-points, spin-polarised): 2.4 min on 16 vCPUs (Intel Xeon).", "HSE06 DFPT permittivity and Born charges with their ground state (36 atoms, 24 k-points, further k-points of its own for the field's response, spin-polarised): 17 min on 32 vCPUs (Intel Xeon).", "PBEsol+U single point, 6 runs (36 atoms, 24 k-points, spin-polarised): 33 to 66 s each on 4 vCPUs (Intel Xeon), summing to 5.0 min.", "PBEsol+U single point, 2 runs (36 atoms, spin-polarised): 23 s (96 k-points) and 28 s (128 k-points) on 16 vCPUs (Intel Xeon).", "PBEsol+U search for the lowest filling of the orbitals (36 atoms, 6 k-points, spin-polarised, light settings): 18 s on 4 vCPUs (Intel Xeon).", "PBEsol+U relaxation (36 atoms, 54 k-points, spin-polarised, 6 steps): 55 s on 16 vCPUs (Intel Xeon).", "PBEsol+U single point with band energies, 3 runs (36 atoms, 96 k-points, spin-polarised): from 27 s (bands at 20 k-points) to 1.9 min (bands at 121 k-points) on 16 vCPUs (Intel Xeon), summing to 3.4 min.", "PBEsol+U DFPT Γ-point phonons, permittivity and Born charges with their ground state (36 atoms, 96 k-points, further k-points of its own for the field's response, spin-polarised): 15 min on 16 vCPUs (Intel Xeon).", "Together these used 40 vCPU-hours."]}}